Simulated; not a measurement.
{"formula": "Na2PbUO6", "space_group": "R3", "property": "orbital make-up of the electronic states", "method": {"name": "r²SCAN, with Löwdin's projections of the states", "program": "our DFT code", "known_error": "In our tests on 61 crystals, our DFT code and VASP agreed within 0.05 eV on a centre and 1 point on a share nine times in ten, but another choice of orbitals often changes a share by 10 to 60% of itself, and typically moves a centre by 0.1 eV, or by 0.3 for an early metal's d and 0.7 for a metal's p."}, "notes": ["Our DFT code projects the states on free atoms' orbitals, made orthogonal by Löwdin's method, and our own script averages over energy, so counts and shares are approximate.", "A shell's centre is the mean energy of the middle 80% of its filled states, over all its element's atoms, and its marks are the means around their 10% and 90% points. Its count includes its share of the bonds, so a formally empty shell has one too.", "What a shell has below the lowest energy that is counted, as in the 2s bands of N, O and F, is left out, so its count can be short.", "Energies are from the valence-band top, and states are counted down to −12 eV, or −17 for Pb 6s. A shell may have gaps between its marks, so its centre is a mean and needn't be a level. Weight in a distant band can pull a mark far out, and the centre too.", "In reality the 5f states of U are much changed by spin–orbit coupling and by correlation, which are left out, so their figures are only a rough guide.", "The shares of the highest filled and the lowest empty state are means over any states that are degenerate with them. Those within 0.3 eV can differ, since a flatter band nearby can outweigh that state.", "The rest of the states lies in shells that aren't named, such as most elements' outer s, or in no orbital, as between the atoms. Most metals' empty p shells aren't projected on, so their neighbours' counts and shares take in part of that weight.", "The d shell of U is wide enough to take in part of the neighbours' states, so its weight in the filled states can be too high.", "These states are calculated without spin–orbit coupling, which would split Pb 6p.", "The remaining notes are on the crystal's structure and ground state.", "Where empty 5f levels set the gap, that in r²SCAN can be far narrower than a hybrid functional's, and we haven't tested it against measurement.", "With spin–orbit coupling a gap in r²SCAN is usually too narrow, so it needn't be nearer the real one than the gap without."], "structure": {"cell": {"a": 5.735, "c": 14.518}, "sites": [["Na", "3a", 0, 0, 0], ["Na", "3a", 0, 0, 0.4984], ["Pb", "3a", 0, 0, 0.2282], ["U", "3a", 0, 0, 0.7268], ["O", "9b", 0.0005, 0.4062, 0.4705], ["O", "9b", 0.0788, 0.7291, 0.3076]], "relaxed_in": "r²SCAN", "starting_structure": "a calculated one from the Alexandria database"}, "values": {"filled_shells": {"Pb 6s": {"electrons_per_atom": 1.0, "centre_eV": -6.87, "lower_mark_eV": -11.3, "upper_mark_eV": -5.0}, "Pb 6p": {"electrons_per_atom": 0.9, "centre_eV": -3.53, "lower_mark_eV": -4.3, "upper_mark_eV": -1.7}, "U 6d": {"electrons_per_atom": 1.7, "centre_eV": -3.05, "lower_mark_eV": -4.1, "upper_mark_eV": -2.1}, "U 5f": {"electrons_per_atom": 2.5, "centre_eV": -1.87, "lower_mark_eV": -3.2, "upper_mark_eV": -0.8}, "O 2p": {"electrons_per_atom": 4.7, "centre_eV": -1.9, "lower_mark_eV": -3.9, "upper_mark_eV": -0.5}}, "shares_within_0.3_eV_of_the_valence_band_top_percent": {"O 2p": 85, "U 5f": 7, "the rest": 8}, "shares_within_0.3_eV_of_the_conduction_band_bottom_percent": {"U 5f": 93, "Pb 6s": 3, "O 2p": 2, "the rest": 1}, "shares_of_the_highest_filled_state_percent": {"O 2p": 84, "U 5f": 8, "the rest": 8}, "shares_of_the_lowest_empty_state_percent": {"U 5f": 63, "Pb 6s": 17, "O 2p": 14, "the rest": 6}}, "ground_state": {"method": "r²SCAN", "program": "our DFT code", "energy_above_hull_meV_per_atom": 27, "magnetic_order": "none"}, "run_times": {"this_property": ["Our DFT code, r²SCAN single point with density of states (10 atoms, 6×6×6 k-mesh, 12×12×12 k-mesh for the density of states): 28 s on 16 vCPUs (Intel Xeon)."]}}